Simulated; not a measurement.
{"formula": "SrLa8Ir5", "space_group": "C2/m", "property": "orbital make-up of the electronic states", "method": {"name": "r²SCAN, with Löwdin's projections of the states", "program": "our DFT code", "known_error": "In our tests on 61 crystals, our DFT code and VASP agreed within 0.05 eV on a centre and 1 point on a share nine times in ten, but another choice of orbitals often changes a share by 10 to 60% of itself, and typically moves a centre by 0.1 eV, or by 0.3 for an early metal's d and 0.7 for a metal's p."}, "notes": ["Our DFT code projects the states on free atoms' orbitals, made orthogonal by Löwdin's method, and our own script averages over energy, so counts and shares are approximate.", "A shell's centre is the mean energy of the middle 80% of its filled states, over all its element's atoms, and its marks are the means around their 10% and 90% points. Its count includes its share of the bonds, so a formally empty shell has one too.", "Energies are from the Fermi level, and states are counted down to −12 eV, or −17 for La 5d. A shell may have gaps between its marks, so its centre is a mean and needn't be a level. Weight in a distant band can pull a mark far out, and the centre too.", "Densities of states are of both spins, and are converged to about 5%, except beside narrow peaks and in dips. Those at the Fermi level are averaged over about 0.1 eV, so beside a steep edge they take in its tail.", "The rest of the states lies in shells that aren't named, such as most elements' outer s, or in no orbital, as between the atoms. Most metals' empty p shells aren't projected on, so their neighbours' counts and shares take in part of that weight.", "The empty d shell of Sr is projected on for the shares, and not for the counts.", "The d shells of Sr and La are wide enough to take in part of the neighbours' states, so their weight in the filled states and at the Fermi level can be too high.", "The f shell of La is empty in the free atom, so its count is mixed in from other states, and its weight in the filled states and at the Fermi level depends much on the projection.", "These states are calculated without spin–orbit coupling, which would split Ir 5d."], "values": {"filled_shells": {"La 5d": {"electrons_per_atom": 2.1, "centre_eV": -2.25, "lower_mark_eV": -3.6, "upper_mark_eV": -0.3}, "La 4f": {"electrons_per_atom": 0.2, "centre_eV": -2.26, "lower_mark_eV": -3.2, "upper_mark_eV": -0.6}, "Ir 5d": {"electrons_per_atom": 8.0, "centre_eV": -2.6, "lower_mark_eV": -3.4, "upper_mark_eV": -1.9}}, "states_at_the_fermi_level_per_eV_per_atom": 0.75, "mean_states_per_eV_per_atom_in_ranges_from_the_fermi_level": {"−1.5 to 0 eV": 0.49, "−0.3 to 0 eV": 0.63, "0 to 0.3 eV": 0.81, "0 to 1.5 eV": 1.18}, "shares_at_the_fermi_level_percent": {"La 5d": 56, "Sr 4d": 8, "Ir 5d": 6, "La 4f": 5, "the rest": 25}, "states_at_the_fermi_level_per_eV_per_atom_of_its_element": {"Sr 4d": 0.81, "La 5d": 0.74, "La 4f": 0.062, "Ir 5d": 0.13}}, "structure": {"cell": {"a": 21.924, "b": 4.277, "c": 10.386, "beta": 103.77}, "sites": [["Sr", "2a", 0, 0, 0], ["La", "4i", 0.0727, 0, 0.6536], ["La", "4i", 0.2569, 0, 0.338], ["La", "4i", 0.3214, 0, 0.0135], ["La", "4i", 0.403, 0, 0.6408], ["Ir", "2d", 0, 0.5, 0.5], ["Ir", "4i", 0.1665, 0, 0.5073], ["Ir", "4i", 0.2027, 0, 0.8205]], "relaxed_in": "r²SCAN", "starting_structure": "a calculated one from the Alexandria database"}, "ground_state": {"method": "r²SCAN", "program": "our DFT code", "energy_above_hull_meV_per_atom": 15, "magnetic_order": "none"}, "notes_on_the_results": {"notes": ["Within 1.5 eV of the Fermi level the density of states, per eV and atom and averaged over about 0.1 eV, is highest (1.54) at +1.35 eV. Within 1.5 eV of the Fermi level it is lowest (0.33) at −1.30 eV."]}, "run_times": {"this_property": ["Our DFT code, r²SCAN single point with density of states, 2 runs (14 atoms, 324 k-points, 1,792-point k-mesh for the density of states): 12 to 13 min each on 16 vCPUs (AMD EPYC).", "Of these, the runs added for the analysis of the shells (methods run: r²SCAN) used 3.5 vCPU-hours.", "Of these, the runs added for the analysis of the Fermi level (methods run: r²SCAN) used 3.2 vCPU-hours.", "A calculation may also rest on runs that weren't added for it."]}}